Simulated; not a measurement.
{"formula": "Rb3Sc3SnSe8", "space_group": "R-3m", "property": "orbital make-up of the electronic states", "method": {"name": "r²SCAN+rVV10, with Löwdin's projections of the states", "program": "our DFT code", "known_error": "In our tests on 61 crystals, our DFT code and VASP agreed within 0.05 eV on a centre and 1 point on a share nine times in ten, but another choice of orbitals often changes a share by 10 to 60% of itself, and typically moves a centre by 0.1 eV, or by 0.3 for an early metal's d and 0.7 for a metal's p."}, "notes": ["Our DFT code projects the states on free atoms' orbitals, made orthogonal by Löwdin's method, and our own script averages over energy, so counts and shares are approximate.", "A shell's centre is the mean energy of the middle 80% of its filled states, over all its element's atoms, and its marks are the means around their 10% and 90% points. Its count includes its share of the bonds, so a formally empty shell has one too.", "Energies are from the valence-band top, and states are counted down to −17 eV. A shell may have gaps between its marks, so its centre is a mean and needn't be a level. Weight in a distant band can pull a mark far out, and the centre too.", "The shares of the highest filled and the lowest empty state are means over any states that are degenerate with them. Those within 0.3 eV can differ, since a flatter band nearby can outweigh that state.", "The rest of the states lies in shells that aren't named, such as most elements' outer s, or in no orbital, as between the atoms. Most metals' empty p shells aren't projected on, so their neighbours' counts and shares take in part of that weight.", "The d shell of Sc is wide enough to take in part of the neighbours' states, so its weight in the filled states can be too high.", "These states are calculated without spin–orbit coupling, which would split Rb 4p, Se 4p and Sn 5p, and could mix or swap the make-up of the band edges.", "The remaining notes are on the crystal's structure and ground state.", "With spin–orbit coupling a gap in r²SCAN+rVV10 is usually too narrow, so it needn't be nearer the real one than the gap without."], "caution": "The crystal's structure or ground state is in some doubt; see the notes after the results.", "values": {"filled_shells": {"Rb 4p": {"electrons_per_atom": 6.0, "centre_eV": -10.88, "lower_mark_eV": -11.4, "upper_mark_eV": -10.7}, "Sc 3d": {"electrons_per_atom": 1.6, "centre_eV": null, "lower_mark_eV": null, "upper_mark_eV": -1.1}, "Sn 5s": {"electrons_per_atom": 1.3, "centre_eV": -7.4, "lower_mark_eV": -13.0, "upper_mark_eV": -6.4}, "Sn 5p": {"electrons_per_atom": 2.0, "centre_eV": null, "lower_mark_eV": null, "upper_mark_eV": -2.1}, "Se 4p": {"electrons_per_atom": 4.8, "centre_eV": -1.89, "lower_mark_eV": -3.5, "upper_mark_eV": -0.7}}, "shares_within_0.3_eV_of_the_valence_band_top_percent": {"Se 4p": 94, "Sc 3d": 3, "the rest": 2}, "shares_within_0.3_eV_of_the_conduction_band_bottom_percent": {"Se 4p": 35, "Sn 5s": 30, "Sc 3d": 29, "Sn 5p": 1, "the rest": 6}, "shares_of_the_highest_filled_state_percent": {"Se 4p": 98, "the rest": 1}, "shares_of_the_lowest_empty_state_percent": {"Sn 5s": 32, "Se 4p": 31, "Sc 3d": 29, "the rest": 9}}, "structure": {"cell": {"a": 7.881, "c": 24.044}, "sites": [["Rb", "9d", 0.5, 0, 0.5], ["Sc", "9e", 0.5, 0, 0], ["Sn", "3a", 0, 0, 0], ["Se", "6c", 0, 0, 0.2713], ["Se", "18h", 0.1662, 0.8338, 0.604]], "relaxed_in": "r²SCAN+rVV10", "starting_structure": "a calculated one from the Alexandria database"}, "ground_state": {"method": "r²SCAN+rVV10", "program": "our DFT code", "energy_above_hull_meV_per_atom": 16, "magnetic_order": "none"}, "notes_on_the_results": {"notes": ["Part of Sc 3d lies far down, among the s bands, which pull its lower mark down to −8.2 eV, and can pull its centre too, which comes out at −2.17 eV, so neither is given as a value.", "Part of Sn 5p lies far down, among the s bands, which pull its lower mark down to −12.4 eV, and can pull its centre too, which comes out at −5.17 eV, so neither is given as a value.", "The highest energy at which Rb 4p holds most of the states is −10.54 eV, and the next band begins 3.65 eV above that.", "The remaining notes are on the crystal's structure and ground state.", "In r²SCAN+rVV10, a gap as narrow as this crystal's is often half the real one, or less."]}, "run_times": {"this_property": ["Our DFT code, r²SCAN+rVV10 single point with density of states (15 atoms, 5×5×5 k-mesh, 9×9×9 k-mesh for the density of states): 41 s on 16 vCPUs (Intel Xeon)."]}}